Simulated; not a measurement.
{"formula": "Ti2Nb4Mo3", "space_group": "P-3m1", "property": "relaxed structure and formation energy", "method": {"name": "r²SCAN", "program": "dft", "known_error": "On alloys and other crystals with few anions or none in our tests, it missed measured formation enthalpies by 0.05 eV per atom and volumes by 1.5% on average. Its competing phases and elements may have used any of our builds. Put on one zero, their energies agreed within 0.13 meV per atom in nine of ten, but about one magnetic run in fifty ended in another state."}, "notes": ["A learned potential took the relaxation's first steps, and DFT finished it. No distortion of lower symmetry was looked for, except any that an order of spins or orbitals brings, so the crystal may be unstable against one.", "The hull is built from a list of measured and predicted phases of these elements, in the same method. Most of those were relaxed by a learned potential and then loosely by DFT, which in a few left the potential's cell as it was.", "In our tests the cohesive energies of 22 transition metals missed by 0.4 eV per atom on average, and a compound carries its elements' errors in proportion.", "The states at the Fermi level are averaged over about 0.1 eV.", "A label such as Nb1 counts that element's sites, in the structure's order.", "The formation energy is relative to ω-Ti (lower in r²SCAN than its usual form), bcc Nb and bcc Mo.", "Our list of phases has no other structure of this formula, so none was compared."], "structure": {"cell": {"a": 4.594, "c": 8.262}, "sites": [["Ti", "2d", "1/3", "2/3", 0.234], ["Nb", "2c", 0, 0, 0.334], ["Nb", "2d", "1/3", "2/3", 0.8911], ["Mo", "1a", 0, 0, 0], ["Mo", "2d", "1/3", "2/3", 0.5592]], "relaxed_in": "r²SCAN", "before_relaxation": {"source": "a calculated one from the Alexandria database", "space_group": "P-3m1", "cell": {"a": 4.611, "c": 8.274}, "sites": [["Ti", "2d", "1/3", "2/3", 0.2319], ["Nb", "2c", 0, 0, 0.3333], ["Nb", "2d", "1/3", "2/3", 0.8914], ["Mo", "1a", 0, 0, 0], ["Mo", "2d", "1/3", "2/3", 0.5576]]}}, "values": {"formation_energy_eV_per_atom": -0.042, "energy_above_hull_meV_per_atom": 54, "cohesive_energy_eV_per_atom": 5.82, "band_gap_eV": 0.0, "states_at_fermi_level_per_eV_per_atom": 1.21, "unenhanced_sommerfeld_coefficient_mJ_per_K2_per_mol_of_atoms": 2.86, "density_g_per_cm3": 8.31, "volume_Å3_per_atom": 16.78, "magnetic_order": "none", "dimensions_of_bonding": 3, "is_polar": false, "nearest_neighbours_Å": {"Ti–Mo": 2.69, "Nb–Mo": 2.74, "Nb–Nb": 2.74}, "neighbours": {"Ti": "7 Mo (1 at 2.69, 3 at 3.15 and 3 at 3.28 Å) and 7 Nb (3 at 2.78, 1 at 2.83 and 3 at 2.85 Å)", "Nb1": "4 Nb (1 at 2.74 and 3 at 3.24 Å), 7 Mo (1 at 2.76, 3 at 2.80 and 3 at 3.24 Å) and 3 Ti at 2.78 Å", "Nb2": "4 Mo (1 at 2.74 and 3 at 2.80 Å), 4 Ti (1 at 2.83 and 3 at 2.85 Å) and 6 Nb (3 at 3.20 and 3 at 3.24 Å)", "Mo1": "8 Nb (2 at 2.76 and 6 at 2.80 Å) and 6 Ti at 3.28 Å", "Mo2": "4 Ti (1 at 2.69 and 3 at 3.15 Å), 7 Nb (1 at 2.74, 3 at 2.80 and 3 at 3.24 Å) and 3 Mo at 2.83 Å"}, "lowest_mixture_of_other_formulas": [{"formula": "Nb3Mo2", "space_group": "I4/mmm", "share_of_atoms": 0.741, "formation_energy_eV_per_atom": -0.117, "structure_is_from": "Alexandria"}, {"formula": "Ti", "share_of_atoms": 0.148}, {"formula": "Ti2Mo", "space_group": "C2/m", "share_of_atoms": 0.111, "formation_energy_eV_per_atom": -0.087, "structure_is_by_analogy": true}], "energy_above_that_mixture_meV_per_atom": 54}, "notes_on_the_results": {"notes": ["Weak moments appear on a coarse mesh of k-points, but not on the finest."]}, "run_times": {"relaxation_and_ground_state": ["The learned potential PET-MAD, first guess at the structure, which DFT may not use (9 atoms): 14 s on 4 vCPUs (AMD EPYC).", "r²SCAN single point, 7 runs (9 atoms): from 9 s (75 k-points, spin-polarised) to 71 s (243 k-points, spin-polarised, light settings) on 4 vCPUs (AMD EPYC), summing to 2.6 min.", "r²SCAN single point, 2 runs (9 atoms, 726 k-points, spin-polarised): 18 to 19 s each on 16 vCPUs (AMD EPYC).", "r²SCAN relaxation, 2 runs (9 atoms, 320 k-points, spin-polarised, 6 steps): 18 to 24 s each on 16 vCPUs (AMD EPYC).", "r²SCAN single point, 6 runs (18 atoms, 144 k-points, spin-polarised, light settings): 26 to 50 s each on 16 vCPUs (AMD EPYC), summing to 4.0 min.", "r²SCAN single point with band energies (9 atoms, 375 k-points, bands at 178 k-points): 11 s on 16 vCPUs (AMD EPYC).", "Together these used 99 vCPU-minutes."]}}